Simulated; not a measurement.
{"formula": "In10SnS14", "space_group": "Pm", "property": "electric field gradients and quadrupole couplings", "method": {"name": "r²SCAN", "program": "dft", "known_error": "In our tests on 74 crystals, 83 quadrupole couplings of various elements lay typically 10% from the measured ones, and within 25% four times in five, though small ones can be far off."}, "notes": ["The gradients are for atoms at rest. Vzz is the tensor's principal value of largest size. A coupling is the size of eQVzz/h, for the isotope's tabulated quadrupole moment Q (Stone, IAEA, INDC(NDS)-0833, 2021). A site's number counts its element's sites in the structure's order.", "Spin–orbit coupling is left out, which can move the gradients at and beside In and Sn. In our tests it moved some heavy elements' by next to nothing, and Bi's in Bi₂Se₃ by over half.", "The remaining notes are on the crystal's structure and ground state.", "The gap in r²SCAN is typically 20 to 30% too narrow, by our tests."], "caution": "Some of these results are doubtful; see the notes after them.", "structure": {"cell": {"a": 9.095, "b": 3.908, "c": 17.085, "beta": 101}, "sites": [["In", "1a", 0, 0, 0], ["In", "1a", -0.016, 0, 0.4886], ["In", "1a", 0.2064, 0, 0.9001], ["In", "1a", 0.3792, 0, 0.1496], ["In", "1a", 0.6779, 0, 0.6202], ["In", "1b", 0.0388, 0.5, 0.6953], ["In", "1b", 0.0978, 0.5, 0.238], ["In", "1b", 0.3504, 0.5, 0.5504], ["In", "1b", 0.6566, 0.5, 0.0471], ["In", "1b", 0.8253, 0.5, 0.2904], ["Sn", "1a", 0.6437, 0, 0.8233], ["S", "1a", 0.1682, 0, 0.6263], ["S", "1a", 0.2742, 0, 0.277], ["S", "1a", 0.4556, 0, 0.0052], ["S", "1a", 0.4779, 0, 0.4972], ["S", "1a", 0.7612, 0, 0.3713], ["S", "1a", 0.8379, 0, 0.1011], ["S", "1a", 0.8843, 0, 0.7513], ["S", "1b", 0.1238, 0.5, 0.4402], ["S", "1b", 0.1702, 0.5, 0.0963], ["S", "1b", 0.2582, 0.5, 0.8172], ["S", "1b", 0.5413, 0.5, 0.6838], ["S", "1b", 0.5716, 0.5, 0.1855], ["S", "1b", 0.7851, 0.5, 0.9212], ["S", "1b", 0.8375, 0.5, 0.5658]], "relaxed_in": "r²SCAN", "starting_structure": "a calculated one from the Materials Project"}, "values": {"sites": {"In1": {"Vzz_1e21_V_per_m2": -27.0, "asymmetry": 0.03, "Vzz_axis": "along its bonds to In and S", "isotope": "115In", "quadrupole_coupling_size_MHz": 504, "highest_NQR_line_MHz": 84.0}, "In2": {"Vzz_1e21_V_per_m2": 6.92, "asymmetry": 0.82, "Vzz_axis": "at 50° to its shortest bond (to S)", "isotope": "115In", "quadrupole_coupling_size_MHz": 129, "highest_NQR_line_MHz": 20.3}, "In3": {"Vzz_1e21_V_per_m2": -13.5, "asymmetry": 0.85, "Vzz_axis": "towards a neighbouring In", "isotope": "115In", "quadrupole_coupling_size_MHz": 251, "highest_NQR_line_MHz": 39.3}, "In4": {"Vzz_1e21_V_per_m2": -7.49, "asymmetry": 0.34, "Vzz_axis": "towards a neighbouring S", "isotope": "115In", "quadrupole_coupling_size_MHz": 140, "highest_NQR_line_MHz": 23.1}, "In5": {"Vzz_1e21_V_per_m2": -8.89, "asymmetry": 0.36, "Vzz_axis": "towards a neighbouring S", "isotope": "115In", "quadrupole_coupling_size_MHz": 166, "highest_NQR_line_MHz": 27.4}, "In6": {"Vzz_1e21_V_per_m2": -6.7, "asymmetry": 0.26, "Vzz_axis": "towards a neighbouring S", "isotope": "115In", "quadrupole_coupling_size_MHz": 125, "highest_NQR_line_MHz": 20.7}, "In7": {"Vzz_1e21_V_per_m2": -15.2, "asymmetry": 0.88, "Vzz_axis": "towards a neighbouring In", "isotope": "115In", "quadrupole_coupling_size_MHz": 284, "highest_NQR_line_MHz": 44.2}, "In8": {"Vzz_1e21_V_per_m2": 9.94, "asymmetry": 0.47, "Vzz_axis": "at 89° to its shortest bond (to S)", "isotope": "115In", "quadrupole_coupling_size_MHz": 186, "highest_NQR_line_MHz": 30.4}, "In9": {"Vzz_1e21_V_per_m2": 2.88, "asymmetry": 0.01, "Vzz_axis": "at 51° to its shortest bond (to S)", "isotope": "115In", "quadrupole_coupling_size_MHz": 53.7, "highest_NQR_line_MHz": 8.96}, "In10": {"Vzz_1e21_V_per_m2": -14.6, "asymmetry": 0.99, "isotope": "115In", "quadrupole_coupling_size_MHz": 273, "highest_NQR_line_MHz": 41.6}, "Sn": {"Vzz_1e21_V_per_m2": -6.04, "asymmetry": 0.53}, "S1": {"Vzz_1e21_V_per_m2": -3.12, "asymmetry": 0.16, "isotope": "33S", "quadrupole_coupling_size_MHz": 5.23, "highest_NQR_line_MHz": 2.63}, "S2": {"Vzz_1e21_V_per_m2": -5.39, "asymmetry": 0.61, "isotope": "33S", "quadrupole_coupling_size_MHz": 9.04, "highest_NQR_line_MHz": 4.79}, "S3": {"Vzz_1e21_V_per_m2": 2.76, "asymmetry": 0.28, "isotope": "33S", "quadrupole_coupling_size_MHz": 4.63, "highest_NQR_line_MHz": 2.34}, "S4": {"Vzz_1e21_V_per_m2": -3.8, "asymmetry": 0.17, "isotope": "33S", "quadrupole_coupling_size_MHz": 6.37, "highest_NQR_line_MHz": 3.2}, "S5": {"Vzz_1e21_V_per_m2": -6.69, "asymmetry": 0.29, "isotope": "33S", "quadrupole_coupling_size_MHz": 11.2, "highest_NQR_line_MHz": 5.69}, "S6": {"Vzz_1e21_V_per_m2": 4.84, "asymmetry": 0.96, "isotope": "33S", "quadrupole_coupling_size_MHz": 8.12, "highest_NQR_line_MHz": 4.65}, "S7": {"Vzz_1e21_V_per_m2": 4.67, "asymmetry": 0.14, "isotope": "33S", "quadrupole_coupling_size_MHz": 7.84, "highest_NQR_line_MHz": 3.93}, "S8": {"Vzz_1e21_V_per_m2": -4.78, "asymmetry": 0.48, "isotope": "33S", "quadrupole_coupling_size_MHz": 8.01, "highest_NQR_line_MHz": 4.16}, "S9": {"Vzz_1e21_V_per_m2": -1.29, "asymmetry": 0.72, "isotope": "33S", "quadrupole_coupling_size_MHz": 2.17, "highest_NQR_line_MHz": 1.17}, "S10": {"Vzz_1e21_V_per_m2": -5.76, "asymmetry": 0.13, "isotope": "33S", "quadrupole_coupling_size_MHz": 9.67, "highest_NQR_line_MHz": 4.85}, "S11": {"Vzz_1e21_V_per_m2": -4.7, "asymmetry": 0.56, "isotope": "33S", "quadrupole_coupling_size_MHz": 7.88, "highest_NQR_line_MHz": 4.14}, "S12": {"Vzz_1e21_V_per_m2": 3.62, "asymmetry": 0.71, "isotope": "33S", "quadrupole_coupling_size_MHz": 6.08, "highest_NQR_line_MHz": 3.28}, "S13": {"Vzz_1e21_V_per_m2": -1.38, "asymmetry": 0.19, "isotope": "33S", "quadrupole_coupling_size_MHz": 2.31, "highest_NQR_line_MHz": 1.16}, "S14": {"Vzz_1e21_V_per_m2": 2.8, "asymmetry": 0.44, "isotope": "33S", "quadrupole_coupling_size_MHz": 4.69, "highest_NQR_line_MHz": 2.42}}}, "ground_state": {"method": "r²SCAN", "program": "dft", "energy_above_hull_meV_per_atom": 25, "magnetic_order": "none"}, "notes_on_the_results": {"notes": ["By Löwdin's projections, In1's p orbital along the axis of Vzz holds 0.68 electrons, and the two across it 0.43 each on average; In10's p orbital along the axis of Vzz holds 0.65 electrons, and the two across it 0.45 each on average; In7's p orbital along the axis of Vzz holds 0.67 electrons, and the two across it 0.45 each on average. These counts move charge from anions to cations, so they compare only between sites with like neighbours, and to about 0.03 electron. In our tests such counts followed large changes of a gradient, but not always those of about 10%.", "Where the asymmetry is near 1, Vzz's sign and axis say little.", "The remaining notes are on the crystal's structure and ground state.", "The crystal's relaxation moved far from the starting structure."]}, "run_times": {"this_property": ["r²SCAN single point with electric field gradients (25 atoms, 80 k-points): 24 s on 16 vCPUs (AMD EPYC).", "r²SCAN single point (25 atoms, 80 k-points): 33 s on 16 vCPUs (AMD EPYC).", "Together these used 15 vCPU-minutes."]}}